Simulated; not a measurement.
{"formula": "Tm(SeO3)Cl", "space_group": "Pnma", "property": "large polarons", "method": {"name": "r²SCAN, by Fröhlich's model and Feynman's solution of it, from the band masses, the Born charges and the vibrations at Γ", "program": "our DFT code", "known_error": "In our tests on six simple semiconductors and halides, the electrons' coupling lay within 20% of the value that follows from measurements in five (listed by Devreese, arXiv:cond-mat/0004497) and was half of it in CuCl (whose measured phonon we took from memory), and holes, edges of d or f bands and compounds of Pb, Bi or Po weren't tested; none of those tests used our PAW files with 4f in the core."}, "notes": ["Spin–orbit coupling is left out. Where an edge is made of the levels of Se, other than s levels, it can change that carrier's mass severalfold, and the other values change with the mass.", "With 4f held in the core, the band edges are those of the other electrons, and the real crystal may have a 4f level between them.", "Masses are in electron masses, at the polar phonons' energy from each band edge, and α is the Fröhlich coupling. The model leaves out short-range forces, which can trap a carrier whatever its α.", "Here k is in the reciprocal vectors of the cell that is given.", "The remaining notes are on the crystal's structure and ground state.", "Tm is calculated as trivalent, with its 4f electrons held in the core, so their moment and levels are left out. Its PAW file is pslibrary's, regenerated with an added f projector that was set by agreement with VASP.", "Tm's empty 4f level may really lie below the conduction band, and narrow the gap.", "The gap in r²SCAN is usually too narrow, unless a real 4f level lies inside it."], "structure": {"cell": {"a": 7.228, "b": 6.831, "c": 8.676}, "sites": [["Tm", "4c", 0.1002, 0.25, 0.0386], ["Se", "4c", 0.2103, 0.25, 0.6335], ["Cl", "4c", 0.4317, 0.25, 0.1861], ["O", "4c", 0.2496, 0.25, 0.8234], ["O", "8d", 0.1391, 0.5715, 0.0694]], "relaxed_in": "r²SCAN", "starting_structure": "a calculated one from the Materials Project"}, "values": {"electron_frohlich_coupling": null, "electron_polaron_binding_meV": null, "electron_polaron_mass_m_e": null, "hole_frohlich_coupling": 6.83, "hole_polaron_binding_meV": null, "hole_polaron_mass_m_e": null, "mean_longitudinal_polar_phonon_meV": 44}, "ground_state": {"method": "r²SCAN", "program": "our DFT code", "energy_above_hull_meV_per_atom": 0, "magnetic_order_without_4f_moments": "none"}, "notes_on_the_results": {"notes": ["ε∞ is 3.21 and ε₀ is 8.26, and 1/ε∞ − 1/ε₀, as a mean over directions, is 0.190. The longitudinal polar modes that screen most lie between 14 and 100 meV. One mean stands for them only roughly.", "Electrons, at a point near k = (0, 0.3, 0.25): the conductivity mass is 3.8, and α uses ⟨√m⟩² = 5.0. Summed over the polar modes, α is 7.96, and with a mean phonon of 44 meV the length √(ħ/2mω) is 4.1 Å. The polaron is bound by 424 meV, and its mass is 270. With the band's anisotropy, the coupling adds to the polaron's mass, to first order, as α = 12.34 would in a round band. By direction and band, the masses run from about 1.4 to 34 or more, so one mass stands for them only roughly. The polaron's binding and mass are unsure, since so strongly coupled a carrier may well trap itself and hop, which a large polaron's model doesn't describe. None of these numbers for the electrons counts as a value, since in some directions their band turns back short of the energy at which its mass is fitted, so that the fitted masses jump from one direction to the next.", "Holes, at the zone-boundary point k = (0.5, 0, 0): the conductivity mass is 3.3, and α uses ⟨√m⟩² = 3.7, over 2 bands. Summed over the polar modes, α is 6.83, and with a mean phonon of 44 meV the length √(ħ/2mω) is 4.9 Å. The polaron is bound by 347 meV, and its mass is 53. With the band's anisotropy, the coupling adds to the polaron's mass, to first order, as α = 7.75 would in a round band. The bands' mixing, which is left out, would make the polaron heavier. By direction and band, the masses run from about 1.4 to 9.2 or more, so one mass stands for them only roughly. The polaron's binding and mass count as no value, since so strongly coupled a carrier may well trap itself and hop, which a large polaron's model doesn't describe.", "Each band within 0.12 eV of an edge is calculated out to 0.4 Å⁻¹ from it, and interpolated smoothly between the calculated directions. The conductivity mass is from the carriers' mean squared speed in those bands, by Boltzmann's weights. Their kT is set to two fifths of the phonons' energy, so that a parabolic band's current would be carried at that energy.", "For the coupling and the range of masses, a band is taken as a parabola in each direction, which understates α and the polaron's mass where it flattens further out. Where it doesn't reach the phonons' energy, the parabola is fitted where it comes nearest to that, and is rough. In the coupling, a split-off band counts by its Boltzmann factor at 300 K, or is left out if it's over 0.04 eV away and flat in some direction. A polaron's mass is the conductivity mass times the factor that Feynman's whole solution gives for the ellipsoid that best fits its band."]}, "run_times": {"this_property": ["Our DFT code, r²SCAN DFPT Γ-point phonons, permittivity and Born charges with their ground state (24 atoms, 24 k-points, 96-point k-mesh for the field's response in a reduced basis): 8.7 min on 16 vCPUs (AMD EPYC).", "Our DFT code, r²SCAN single point with band energies, 2 runs (24 atoms, 24 k-points): 16 s (bands at 56 k-points) and 27 s (bands at 203 k-points) on 16 vCPUs (AMD EPYC).", "Together these used 2.5 vCPU-hours."]}}